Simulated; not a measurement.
{"material": "amorphous SiO₂/largely crystalline HfO₂ with an oxide layer of 75% In and 25% Sr", "family": "dipole layers between amorphous silica and largely crystalline hafnia", "design": {"dopant": "In", "codopant": "Sr", "share": 25}, "added_cations_1e14_per_cm2": {"In": 5.44, "Sr": 1.81}, "method": "Learned potentials made this structure. NEP89 quenched the two films, and PET-MAD relaxed them, and then, with every mass set to 25 u, melted the middle of the stack at 5000 K, held it at 3200 K for 4.5 ps, cooled it to 1400 K in 9 ps and then to 100 K, and relaxed it. r²SCAN at 500 eV (PAW, Γ point, dipole correction) then relaxed it for up to 12 steps, towards 0.12 eV/Å. Atoms tagged 0 stayed where the potentials put them, and those tagged 2 moved as one body. The undoped stacks' and crystalline oxides' values were calculated beforehand in the DFT code, with the same PAW files. A threshold shift is the vacuum step of a blank, which is the same stack with a layer of HfO₂, less this stack's.", "check_against_measurements": "This method missed its check: for six elements, differences between mean shifts were 0.32 V off, where 0.25 was allowed and predicting no change gives 0.44. That supports a large change's direction, and not its size. The other quantities are unchecked. No measured shift was compared for In. Measured with Sr alone, in other stacks: the most negative of five caps of unknown dose (Kirsch et al., Applied Physics Letters, 2008), whose shifts were 0.25 to 0.6 V in size (Sivasubramani et al., VLSI Symposium 2007).", "limits": "There is no silicon channel, gate metal or fixed charge, and the layer was put at the interface by hand. The potentials have no explicit long-range electrostatics. PET-MAD's energies favour large dipoles more than r²SCAN's do, so it probably exaggerates differences between layers. The slab's free faces can set its gap. The melt's height is fixed by an assumed volume for each oxide, which the added thickness mostly repeats.", "note": "This is one small glass. Its step scatters from glass to glass by 0.6 to 1.2 V, depending on the layer, so only the mean of many is a prediction. A state's shares are as the DFT code divides it among the atoms, and another division would give other shares.", "zero_of_the_shifts": "The blank only adds HfO₂ to HfO₂, which should shift nothing, yet its vacuum step lies 0.26 ± 0.05 V from that of the stack with no layer, for an unknown cause. So the zero of these shifts is unsure by about that much, and those from the blank were mostly more negative than the measured ones.", "threshold_shift_of_all_cells_V": {"mean": -0.549, "standard_error": 0.076, "cells": 127, "mean_from_the_stack_with_no_layer": -0.278}, "r2SCAN": {"vacuum_step_hafnia_less_silica_eV": -1.227, "slab_gap_eV": 3.263, "highest_filled_state_shares": {"O": 0.95, "Si": 0.01, "Hf": 0.02, "In": 0.01, "Sr": 0.0}, "lowest_empty_state_shares": {"O": 0.55, "Si": 0.04, "Hf": 0.08, "In": 0.31, "Sr": 0.02}, "threshold_shift_V": -0.19, "largest_force_left_eV_per_angstrom": 0.118, "dopants": {"In": {"effective_coordination_number": 5.2, "oxygen_bond_angstrom": 2.15, "share_of_its_oxygens_on_Si": 0.52, "share_of_its_oxygens_on_Hf": 0.43}, "Sr": {"effective_coordination_number": 5.61, "oxygen_bond_angstrom": 2.601, "share_of_its_oxygens_on_Si": 0.5, "share_of_its_oxygens_on_Hf": 0.6}}, "Si_O_Si_bridges": 41, "oxygens_on_one_Si": 14, "O_O_bonds": 0}, "structure_from_the_learned_potentials": {"cell_angstrom": [10.5, 10.5, 29.0], "elements": "O O O O O O Si O O O O O Si Si O O Si O O Si O O Si Si O O O Si O Si Si O O O O O Si O O O Si O O Si Si Si O Si Si Si Si Si O O Si Si O O O O O Si O O Si O O O O O O O Hf O Hf Hf O Hf Hf Hf O Hf O O O O O O O Hf Hf O Hf Hf O O O O Hf O O O Hf O O O O Hf O O O O O Hf O O O Hf Hf Hf O Hf O O O Hf Hf O O O O O O O O O O Hf Hf O O O Hf O In In O O O O In O Sr O In Sr O O O In O O In", "tags": "1101110100001111010000111111010101100110101000101111100111111001100000012111212122221221212121112122112121121112211121111222212211221222212111221111111111111111111", "positions_angstrom": [[9.698, 3.005, 11.43], [1.885, 10.242, 15.916], [5.738, 10.232, 6.348], [5.238, 3.962, 12.241], [2.732, 3.214, 12.036], [3.15, 10.497, 13.616], [6.43, 6.566, 7.577], [0.692, 6.955, 12.273], [1.25, 0.537, 7.462], [0.655, 1.933, 5.341], [3.642, 8.702, 6.787], [6.142, 5.999, 9.098], [6.621, 3.575, 12.994], [4.757, 6.197, 9.926], [10.076, 1.283, 9.089], [5.399, 6.478, 13.988], [0.728, 7.141, 7.978], [2.167, 1.682, 9.59], [9.621, 7.134, 5.431], [8.644, 1.46, 8.316], [10.139, 5.967, 7.735], [3.02, 0.403, 5.668], [4.039, 3.577, 11.166], [9.59, 10.248, 12.066], [8.981, 6.724, 14.17], [8.604, 0.55, 11.098], [9.942, 8.918, 11.21], [1.397, 6.122, 13.457], [0.461, 9.756, 5.236], [4.411, 6.862, 12.82], [0.999, 1.764, 8.498], [3.875, 4.842, 10.124], [2.16, 6.698, 7.325], [0.922, 7.398, 9.593], [7.217, 2.333, 12.139], [4.944, 6.432, 6.862], [1.363, 0.512, 5.845], [7.884, 2.388, 9.45], [7.335, 8.557, 15.294], [7.773, 0.113, 8.09], [3.698, 1.07, 9.684], [8.379, 9.39, 5.919], [3.403, 4.569, 18.062], [7.14, 9.61, 6.976], [4.124, 10.233, 6.726], [3.674, 7.267, 7.497], [6.276, 3.039, 14.52], [10.28, 2.947, 6.326], [0.78, 8.036, 11.077], [8.756, 7.771, 15.41], [3.294, 9.663, 12.176], [8.405, 2.158, 11.003], [7.849, 4.669, 13.037], [0.056, 8.493, 7.382], [9.87, 8.713, 5.929], [3.422, 10.103, 15.219], [0.454, 0.56, 12.579], [2.007, 8.996, 11.488], [4.546, 2.364, 10.167], [1.443, 6.483, 15.024], [8.876, 10.038, 13.499], [9.252, 5.818, 6.379], [8.962, 2.128, 6.864], [5.14, 6.637, 11.399], [9.11, 5.142, 13.946], [9.746, 4.379, 5.735], [3.961, 7.389, 9.092], [6.796, 8.162, 7.64], [7.65, 5.815, 6.784], [4.055, 0.388, 8.219], [0.745, 3.134, 7.641], [3.882, 0.055, 10.954], [5.266, 6.757, 22.234], [7.124, 5.034, 18.304], [5.091, 0.7, 18.198], [8.992, 5.811, 18.378], [5.265, 2.873, 23.707], [6.852, 8.604, 19.51], [3.515, 4.169, 23.337], [1.794, 0.507, 18.502], [1.766, 2.873, 23.71], [7.017, 9.42, 23.335], [0.016, 0.39, 21.949], [7.015, 2.919, 21.753], [2.966, 6.031, 12.969], [5.268, 8.125, 23.705], [5.265, 0.065, 23.759], [0.86, 2.284, 14.762], [3.514, 2.918, 21.752], [1.824, 5.75, 18.618], [3.516, 9.419, 23.335], [8.681, 9.545, 19.616], [7.013, 4.169, 23.337], [10.49, 3.177, 19.682], [3.465, 9.873, 18.121], [1.747, 4.263, 19.99], [3.516, 0.391, 21.945], [6.963, 10.436, 17.933], [8.764, 6.755, 22.235], [0.019, 8.169, 21.749], [1.775, 7.005, 20.173], [8.776, 1.742, 20.008], [0.016, 9.417, 23.336], [1.768, 1.73, 20.137], [3.517, 5.642, 21.948], [5.245, 9.688, 19.81], [5.257, 1.789, 19.996], [1.765, 6.755, 22.233], [3.71, 8.521, 15.547], [8.336, 2.798, 17.751], [3.281, 1.915, 18.039], [8.766, 8.124, 23.706], [8.765, 0.066, 23.764], [7.076, 3.257, 19.506], [5.264, 4.333, 19.844], [0.486, 7.267, 18.004], [0.017, 2.917, 21.755], [8.869, 0.655, 18.176], [10.489, 8.525, 19.626], [3.551, 3.171, 19.646], [9.086, 0.977, 16.078], [5.267, 1.506, 22.234], [3.517, 8.168, 21.75], [1.765, 5.315, 23.76], [5.265, 5.315, 23.762], [5.135, 5.82, 18.412], [1.766, 1.505, 22.237], [8.767, 2.874, 23.71], [6.152, 7.634, 17.872], [5.813, 2.6, 17.602], [8.762, 5.315, 23.763], [7.014, 5.641, 21.947], [8.857, 4.334, 19.951], [7.019, 8.17, 21.75], [1.765, 8.123, 23.704], [7.018, 0.393, 21.947], [1.767, 0.064, 23.762], [3.541, 8.469, 19.656], [0.015, 4.169, 23.339], [1.763, 9.536, 19.954], [5.23, 7.091, 20.121], [8.857, 7.065, 19.914], [8.768, 1.506, 22.238], [0.013, 5.641, 21.949], [5.611, 7.433, 15.761], [0.845, 2.681, 12.608], [3.362, 7.091, 18.118], [5.398, 5.336, 16.411], [4.227, 8.483, 12.735], [0.136, 4.621, 17.966], [10.115, 2.923, 16.309], [10.099, 8.708, 15.526], [7.022, 0.429, 14.73], [8.893, 4.323, 15.369], [6.996, 3.902, 16.348], [3.937, 3.184, 15.898], [8.631, 6.83, 16.736], [0.314, 1.951, 18.047], [4.568, 0.581, 15.845], [0.045, 0.2, 14.738], [0.22, 4.835, 13.468], [0.077, 9.944, 18.094], [1.504, 8.105, 16.26]]}, "structure_after_r2SCAN": {"cell_angstrom": [10.5, 10.5, 29.0], "elements": "O O O O O O Si O O O O O Si Si O O Si O O Si O O Si Si O O O Si O Si Si O O O O O Si O O O Si O O Si Si Si O Si Si Si Si Si O O Si Si O O O O O Si O O Si O O O O O O O Hf O Hf Hf O Hf Hf Hf O Hf O O O O O O O Hf Hf O Hf Hf O O O O Hf O O O Hf O O O O Hf O O O O O Hf O O O Hf Hf Hf O Hf O O O Hf Hf O O O O O O O O O O Hf Hf O O O Hf O In In O O O O In O Sr O In Sr O O O In O O In", "tags": "1101110100001111010000111111010101100110101000101111100111111001100000012111212122221221212121112122112121121112211121111222212211221222212111221111111111111111111", "positions_angstrom": [[9.568, 3.101, 11.345], [1.758, 10.432, 15.686], [5.738, 10.232, 6.348], [5.118, 4.077, 12.075], [2.669, 3.218, 11.873], [3.004, 10.622, 13.373], [6.43, 6.566, 7.577], [0.807, 7.403, 12.325], [1.25, 0.537, 7.462], [0.655, 1.933, 5.341], [3.642, 8.702, 6.787], [6.142, 5.999, 9.098], [6.518, 3.738, 12.789], [4.738, 6.194, 9.875], [10.074, 1.294, 9.098], [5.242, 6.612, 13.843], [0.728, 7.141, 7.978], [2.169, 1.684, 9.58], [9.621, 7.134, 5.431], [8.644, 1.46, 8.316], [10.139, 5.967, 7.735], [3.02, 0.403, 5.668], [3.956, 3.627, 11.009], [9.448, 10.325, 11.877], [8.85, 6.928, 13.804], [8.431, 0.642, 10.955], [9.814, 9.011, 11.0], [1.312, 6.252, 13.321], [0.461, 9.756, 5.236], [4.227, 6.876, 12.676], [0.999, 1.764, 8.498], [3.783, 4.888, 9.979], [2.16, 6.698, 7.325], [0.89, 7.376, 9.59], [7.094, 2.442, 12.004], [4.944, 6.432, 6.862], [1.363, 0.512, 5.845], [7.848, 2.482, 9.326], [7.233, 8.758, 14.998], [7.773, 0.113, 8.09], [3.719, 1.114, 9.635], [8.379, 9.39, 5.919], [3.245, 4.793, 17.744], [7.14, 9.61, 6.976], [4.124, 10.233, 6.726], [3.674, 7.267, 7.497], [6.176, 3.231, 14.309], [10.28, 2.947, 6.326], [0.723, 8.24, 10.943], [8.639, 7.938, 15.079], [3.153, 9.767, 11.961], [8.288, 2.254, 10.891], [7.704, 4.863, 12.714], [0.056, 8.493, 7.382], [9.87, 8.713, 5.929], [3.288, 10.305, 14.978], [0.304, 0.654, 12.386], [1.88, 9.359, 11.064], [4.542, 2.445, 10.031], [1.384, 6.498, 14.914], [8.748, 10.108, 13.303], [9.252, 5.818, 6.379], [8.962, 2.128, 6.864], [5.087, 6.654, 11.34], [8.982, 5.345, 13.601], [9.746, 4.379, 5.735], [3.961, 7.389, 9.092], [6.796, 8.162, 7.64], [7.65, 5.815, 6.784], [4.055, 0.388, 8.219], [0.745, 3.134, 7.641], [4.008, 0.128, 10.895], [5.106, 6.987, 21.876], [6.964, 5.27, 18.037], [4.96, 0.923, 17.87], [8.844, 6.035, 18.064], [5.105, 3.103, 23.349], [6.711, 8.823, 19.196], [3.355, 4.399, 22.979], [1.649, 0.717, 18.128], [1.606, 3.104, 23.352], [6.857, 9.65, 22.977], [-0.144, 0.62, 21.591], [6.855, 3.149, 21.395], [2.847, 5.944, 12.818], [5.108, 8.355, 23.347], [5.105, 0.295, 23.401], [0.797, 2.46, 14.513], [3.353, 3.148, 21.394], [1.648, 5.949, 18.287], [3.356, 9.649, 22.977], [8.514, 9.794, 19.279], [6.853, 4.399, 22.979], [10.327, 3.387, 19.326], [3.342, 10.096, 17.791], [1.578, 4.483, 19.653], [3.356, 0.621, 21.588], [6.816, 10.669, 17.545], [8.603, 6.985, 21.877], [-0.141, 8.4, 21.391], [1.638, 7.228, 19.82], [8.612, 1.971, 19.659], [-0.144, 9.647, 22.978], [1.623, 1.946, 19.773], [3.357, 5.872, 21.59], [5.11, 9.912, 19.472], [5.085, 2.006, 19.668], [1.605, 6.985, 21.875], [3.598, 8.733, 15.288], [8.228, 3.054, 17.425], [3.137, 2.136, 17.676], [8.606, 8.354, 23.348], [8.605, 0.296, 23.406], [6.908, 3.487, 19.186], [5.09, 4.553, 19.537], [0.255, 7.453, 17.715], [-0.144, 3.147, 21.397], [8.707, 0.88, 17.832], [10.318, 8.762, 19.284], [3.384, 3.374, 19.298], [8.947, 1.2, 15.747], [5.107, 1.736, 21.877], [3.357, 8.398, 21.392], [1.605, 5.545, 23.402], [5.105, 5.545, 23.404], [4.968, 6.015, 18.106], [1.605, 1.735, 21.879], [8.607, 3.104, 23.352], [6.008, 7.85, 17.567], [5.695, 2.84, 17.344], [8.602, 5.545, 23.405], [6.854, 5.871, 21.59], [8.732, 4.573, 19.619], [6.859, 8.4, 21.392], [1.605, 8.354, 23.346], [6.858, 0.623, 21.589], [1.606, 0.295, 23.405], [3.388, 8.694, 19.304], [-0.146, 4.399, 22.981], [1.606, 9.753, 19.577], [5.049, 7.316, 19.774], [8.664, 7.314, 19.577], [8.607, 1.737, 21.88], [-0.147, 5.872, 21.591], [5.517, 7.66, 15.523], [0.769, 2.755, 12.398], [3.156, 7.334, 17.735], [5.272, 5.522, 16.151], [3.824, 8.436, 12.525], [-0.015, 4.826, 17.619], [9.992, 3.149, 15.976], [10.03, 8.809, 15.254], [6.88, 0.626, 14.428], [8.774, 4.506, 15.001], [6.886, 4.14, 16.075], [3.779, 3.456, 15.562], [8.44, 6.937, 16.354], [0.172, 2.159, 17.692], [4.436, 0.805, 15.546], [-0.08, 0.329, 14.526], [0.093, 5.068, 13.125], [-0.096, 10.165, 17.751], [1.455, 8.235, 16.012]]}, "run_times": ["melt and quench of 2 cells with the learned potential PET-MAD, 64 runs (163 atoms): 2,027 to 4,912 s each on 4 vCPUs (AMD EPYC, Intel Xeon).", "r²SCAN relaxation, 127 runs (163 atoms): 136 to 1,043 s each on 16 vCPUs (AMD EPYC, Intel Xeon).", "HSE06 single point, 4 runs (163 atoms): 420 to 833 s each on 16 vCPUs (AMD EPYC, Intel Xeon)."]}